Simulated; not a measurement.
{"material": "amorphous SiO₂/largely crystalline HfO₂ with an oxide layer of 50% Ga and 50% Sc, at 3.6×10¹⁴ cations/cm²", "family": "thinner and thicker dipole layers between amorphous silica and largely crystalline hafnia", "design": {"dopant": "Sc", "codopant": "Ga", "share": 50, "cations": 4}, "added_cations_1e14_per_cm2": {"Ga": 1.81, "Sc": 1.81}, "method": "Learned potentials made this structure. NEP89 quenched the two films, and PET-MAD relaxed them, and then, with every mass set to 25 u, melted the middle of the stack at 5000 K, held it at 3200 K for 4.5 ps, cooled it to 1400 K in 9 ps and then to 100 K, and relaxed it. r²SCAN at 500 eV (PAW, Γ point, dipole correction) then relaxed it for up to 12 steps, towards 0.12 eV/Å. Atoms tagged 0 stayed where the potentials put them, and those tagged 2 moved as one body. The undoped stacks' and crystalline oxides' values were calculated beforehand in the DFT code, with the same PAW files. A threshold shift is the vacuum step of a blank, which is the same stack with a layer of HfO₂, less this stack's. The blank's layer has as many cations as this one. What HSE06 adds to the blank is taken from a blank with eight. No cell was tested for whether bonds still join the silica to the hafnia.", "check_against_measurements": "At this dose the method failed its check. With La, Al and Y, mean shifts from the blank were 0.165 V off, where predicting no shift gives 0.166, though the three came out in the measured order. From the stack with no layer, which wasn't the check's zero, they were 0.05 V off. The measured values were interpolated or scaled from other doses, and the other elements and quantities are unchecked at this one. No measured shift was compared for Ga. Measured with Sc alone, in other stacks: −0.05 V for a whole film of its oxide, with fixed charge taken out (Adachi et al., ECS Transactions 11(4), 157, 2007).", "limits": "There is no silicon channel, gate metal or fixed charge, and the layer was put at the interface by hand. The potentials have no explicit long-range electrostatics. PET-MAD's energies favour large dipoles more than r²SCAN's do, so it probably exaggerates differences between layers. The slab's free faces can set its gap. The melt's height is fixed by an assumed volume for each oxide, which the added thickness mostly repeats.", "note": "This is one small glass. Its step scatters from glass to glass by 0.6 to 1.2 V, depending on the layer, so only the mean of many is a prediction. A state's shares are as the DFT code divides it among the atoms, and another division would give other shares.", "zero_of_the_shifts": "The blank only adds HfO₂ to HfO₂, which should shift nothing, yet its vacuum step lies 0.21 ± 0.05 V from that of the stack with no layer, for an unknown cause. So the zero of these shifts is unsure by about that much, and those from the blank were mostly more negative than the measured ones. This layer's mean shift is negative from the blank and positive from the stack with no layer, so the calculation doesn't show which way it moves a threshold.", "threshold_shift_of_all_cells_V": {"mean": -0.055, "standard_error": 0.077, "cells": 127, "mean_from_the_stack_with_no_layer": 0.153}, "r2SCAN": {"vacuum_step_hafnia_less_silica_eV": -2.125, "slab_gap_eV": 4.171, "highest_filled_state_shares": {"Si": 0.02, "O": 0.95, "Hf": 0.01, "Sc": 0.01, "Ga": 0.0}, "lowest_empty_state_shares": {"Si": 0.0, "O": 0.4, "Hf": 0.59, "Sc": 0.01, "Ga": 0.0}, "threshold_shift_V": 1.058, "largest_force_left_eV_per_angstrom": 0.103, "dopants": {"Ga": {"effective_coordination_number": 3.88, "oxygen_bond_angstrom": 1.845, "share_of_its_oxygens_on_Si": 0.62, "share_of_its_oxygens_on_Hf": 0.62}, "Sc": {"effective_coordination_number": 4.66, "oxygen_bond_angstrom": 2.056, "share_of_its_oxygens_on_Si": 0.09, "share_of_its_oxygens_on_Hf": 0.91}}, "Si_O_Si_bridges": 42, "oxygens_on_one_Si": 12, "O_O_bonds": 0}, "structure_from_the_learned_potentials": {"cell_angstrom": [10.5, 10.5, 28.0], "elements": "Si Si Si O O Si O Si O O O O O Si O Si O Si O O O Si O O Si O O O O O Si Si Si O Si Si O Si O O O O Si O Si O O O O O Si Si O O O Si Si O O O Si O O Si O O O O O O O O Hf O O O Hf O O O O O O O O O O O Hf Hf O O O O Hf O Hf Hf Hf Hf Hf O O O O Hf O Hf O Hf Hf O O O O Hf O O Hf O Hf Hf Hf O O Hf Hf O Hf Hf O O O O Hf O O O O O O O O O O Sc Ga Sc O O O O Ga O", "tags": "1000001001111010101000100000111111001100000110100011111111101111011010001222122122122221111112211121212112121222112111222112211122122121112212211111111111", "positions_angstrom": [[4.869, 3.573, 13.411], [4.351, 6.326, 9.057], [2.448, 8.462, 8.208], [2.838, 4.144, 6.368], [7.627, 9.33, 5.51], [5.653, 1.527, 7.957], [5.164, 0.734, 9.25], [7.677, 0.293, 6.204], [6.146, 0.677, 6.638], [7.763, 5.115, 12.317], [9.514, 7.046, 12.165], [3.83, 6.308, 10.545], [3.075, 7.012, 12.908], [7.079, 5.138, 6.31], [7.257, 9.694, 10.648], [1.261, 4.443, 6.617], [0.936, 3.863, 11.088], [0.442, 7.311, 6.558], [4.375, 9.361, 11.046], [1.574, 8.473, 6.824], [0.241, 3.421, 5.816], [9.214, 2.897, 6.133], [6.499, 3.148, 13.418], [8.537, 1.519, 5.474], [8.112, 7.9, 6.14], [5.745, 7.101, 8.898], [7.882, 7.853, 7.761], [10.353, 6.924, 8.009], [9.341, 4.855, 10.21], [9.446, 9.766, 12.088], [0.187, 7.637, 9.447], [8.839, 9.935, 10.578], [8.675, 5.922, 11.286], [0.798, 6.33, 10.214], [7.291, 6.694, 8.75], [4.309, 4.074, 7.046], [5.503, 7.389, 12.392], [9.442, 8.443, 13.041], [3.362, 9.729, 8.556], [4.557, 2.524, 7.358], [8.149, 4.062, 5.748], [8.451, 0.153, 7.622], [8.473, 1.536, 8.49], [9.518, 8.675, 9.801], [3.939, 10.427, 9.904], [7.405, 5.312, 7.902], [1.458, 8.595, 9.457], [3.285, 7.091, 8.122], [7.002, 2.208, 8.56], [9.685, 7.836, 5.706], [4.286, 6.326, 12.084], [7.978, 3.858, 13.312], [7.759, 6.761, 10.27], [4.738, 4.822, 12.397], [0.793, 0.637, 15.14], [0.989, 9.522, 15.172], [2.787, 1.287, 12.258], [9.074, 0.925, 9.907], [2.883, 10.456, 13.153], [4.376, 4.826, 8.481], [0.42, 3.125, 12.481], [4.358, 4.08, 14.848], [2.276, 4.695, 17.945], [0.444, 4.786, 9.818], [0.984, 4.418, 8.237], [2.995, 1.004, 10.667], [3.887, 2.375, 12.836], [9.368, 2.627, 7.731], [8.121, 8.386, 13.969], [7.318, 6.586, 5.576], [1.026, 5.926, 5.98], [5.529, 4.662, 6.12], [1.279, 9.778, 18.448], [3.779, 6.347, 20.704], [6.266, 1.101, 22.463], [3.779, 9.846, 20.706], [9.052, 4.402, 16.601], [6.308, 6.347, 20.506], [1.061, 6.343, 20.527], [4.627, 6.291, 17.075], [6.265, 4.598, 22.46], [3.466, 1.093, 22.524], [7.613, 4.862, 17.973], [8.706, 8.095, 22.526], [1.02, 4.594, 22.483], [6.266, 8.103, 22.456], [9.035, 2.84, 20.712], [5.751, 9.734, 13.493], [6.6, 9.88, 18.43], [3.902, 8.236, 16.906], [2.84, 9.986, 17.252], [10.378, 4.455, 18.879], [0.029, 2.894, 16.651], [6.308, 9.854, 20.502], [2.318, 6.344, 22.107], [7.72, 1.051, 18.645], [3.931, 1.15, 17.387], [1.008, 6.22, 18.417], [10.153, 1.092, 21.007], [6.633, 8.904, 15.14], [7.559, 9.845, 22.091], [2.273, 7.735, 18.078], [1.062, 9.845, 20.526], [8.014, 9.832, 16.626], [5.353, 9.98, 16.734], [2.317, 2.842, 22.106], [8.461, 4.432, 14.763], [10.15, 4.592, 21.009], [5.096, 8.232, 18.74], [7.558, 6.345, 22.093], [2.317, 9.844, 22.107], [9.035, 9.843, 20.71], [2.605, 2.532, 16.507], [10.38, 8.129, 18.894], [6.31, 2.843, 20.504], [1.29, 2.908, 18.343], [2.454, 8.771, 15.188], [5.213, 1.023, 18.919], [7.558, 2.841, 22.093], [3.466, 8.094, 22.523], [4.897, 4.596, 20.987], [6.629, 2.936, 18.375], [6.248, 6.406, 18.29], [1.063, 2.838, 20.524], [3.781, 2.845, 20.708], [8.99, 8.042, 17.246], [3.806, 8.747, 13.512], [0.956, 3.677, 13.944], [4.896, 8.098, 20.985], [4.898, 1.096, 20.987], [4.852, 7.978, 15.129], [1.022, 8.095, 22.484], [8.704, 4.591, 22.524], [10.057, 6.283, 16.928], [10.151, 8.094, 21.009], [5.222, 2.715, 17.003], [10.482, 0.96, 18.658], [0.198, 9.288, 16.667], [1.022, 1.096, 22.484], [8.708, 1.091, 22.525], [7.228, 7.286, 16.47], [9.036, 6.344, 20.714], [3.465, 4.596, 22.522], [2.498, 1.336, 18.804], [0.175, 8.666, 14.068], [9.088, 1.088, 17.164], [1.256, 2.411, 15.199], [4.04, 4.36, 16.726], [7.706, 8.138, 18.77], [9.271, 3.025, 12.662], [7.993, 2.679, 16.83], [5.264, 4.563, 18.87], [6.055, 9.034, 11.741], [1.218, 1.719, 12.399]]}, "structure_after_r2SCAN": {"cell_angstrom": [10.5, 10.5, 28.0], "elements": "Si Si Si O O Si O Si O O O O O Si O Si O Si O O O Si O O Si O O O O O Si Si Si O Si Si O Si O O O O Si O Si O O O O O Si Si O O O Si Si O O O Si O O Si O O O O O O O O Hf O O O Hf O O O O O O O O O O O Hf Hf O O O O Hf O Hf Hf Hf Hf Hf O O O O Hf O Hf O Hf Hf O O O O Hf O O Hf O Hf Hf Hf O O Hf Hf O Hf Hf O O O O Hf O O O O O O O O O O Sc Ga Sc O O O O Ga O", "tags": "1000001001111010101000100000111111001100000110100011111111101111011010001222122122122221111112211121212112121222112111222112211122122121112212211111111111", "positions_angstrom": [[4.965, 3.397, 13.287], [4.351, 6.326, 9.057], [2.448, 8.462, 8.208], [2.838, 4.144, 6.368], [7.627, 9.33, 5.51], [5.653, 1.527, 7.957], [5.174, 0.729, 9.257], [7.677, 0.293, 6.204], [6.146, 0.677, 6.638], [7.775, 4.959, 12.24], [9.517, 6.904, 12.12], [3.775, 6.231, 10.516], [3.146, 6.786, 12.903], [7.079, 5.138, 6.31], [7.213, 9.573, 10.4], [1.261, 4.443, 6.617], [0.983, 3.755, 11.025], [0.442, 7.311, 6.558], [4.397, 9.27, 11.006], [1.574, 8.473, 6.824], [0.241, 3.421, 5.816], [9.214, 2.897, 6.133], [6.564, 2.919, 13.244], [8.537, 1.519, 5.474], [8.112, 7.9, 6.14], [5.745, 7.101, 8.898], [7.882, 7.853, 7.761], [10.353, 6.924, 8.009], [9.363, 4.762, 10.162], [9.193, 9.631, 12.106], [0.222, 7.586, 9.456], [8.785, 9.867, 10.526], [8.68, 5.801, 11.236], [0.8, 6.269, 10.221], [7.291, 6.694, 8.75], [4.309, 4.074, 7.046], [5.536, 7.205, 12.235], [9.504, 8.29, 12.991], [3.362, 9.729, 8.556], [4.557, 2.524, 7.358], [8.149, 4.062, 5.748], [8.451, 0.153, 7.622], [8.473, 1.536, 8.49], [9.574, 8.636, 9.824], [3.973, 10.379, 9.889], [7.405, 5.312, 7.902], [1.497, 8.54, 9.487], [3.285, 7.091, 8.122], [7.002, 2.208, 8.56], [9.685, 7.836, 5.706], [4.319, 6.119, 12.016], [8.021, 3.668, 13.18], [7.775, 6.7, 10.263], [4.802, 4.61, 12.226], [0.844, 0.394, 15.058], [1.096, 9.294, 14.97], [2.837, 1.142, 12.242], [9.046, 0.884, 9.915], [2.97, 10.321, 13.141], [4.376, 4.826, 8.481], [0.466, 3.006, 12.403], [4.517, 3.955, 14.712], [2.31, 4.374, 17.77], [0.467, 4.728, 9.798], [0.984, 4.418, 8.237], [2.99, 0.904, 10.651], [3.944, 2.206, 12.801], [9.368, 2.627, 7.731], [8.435, 8.133, 14.196], [7.318, 6.586, 5.576], [1.026, 5.926, 5.98], [5.529, 4.662, 6.12], [1.267, 9.372, 18.228], [3.809, 6.0, 20.479], [6.296, 0.754, 22.238], [3.809, 9.5, 20.481], [9.094, 4.082, 16.467], [6.338, 6.001, 20.282], [1.091, 5.996, 20.303], [4.658, 5.986, 16.895], [6.295, 4.252, 22.236], [3.496, 0.747, 22.299], [7.643, 4.529, 17.813], [8.736, 7.748, 22.302], [1.05, 4.247, 22.259], [6.296, 7.757, 22.232], [9.065, 2.494, 20.487], [5.926, 9.478, 13.338], [6.664, 9.561, 18.232], [3.95, 7.902, 16.711], [2.939, 9.628, 17.257], [10.385, 4.116, 18.654], [0.064, 2.588, 16.462], [6.338, 9.508, 20.278], [2.348, 5.998, 21.882], [7.787, 0.738, 18.478], [3.969, 0.842, 17.163], [1.021, 5.877, 18.194], [10.183, 0.745, 20.782], [6.671, 8.64, 15.004], [7.589, 9.499, 21.866], [2.282, 7.346, 17.793], [1.092, 9.499, 20.301], [8.052, 9.539, 16.507], [5.422, 9.658, 16.52], [2.347, 2.496, 21.882], [8.479, 4.198, 14.643], [10.18, 4.245, 20.784], [5.143, 7.914, 18.536], [7.588, 5.998, 21.869], [2.347, 9.498, 21.883], [9.065, 9.496, 20.485], [2.676, 2.254, 16.255], [10.399, 7.783, 18.656], [6.34, 2.497, 20.279], [1.341, 2.591, 18.128], [2.577, 8.598, 15.05], [5.269, 0.691, 18.691], [7.588, 2.495, 21.868], [3.496, 7.748, 22.298], [4.927, 4.25, 20.763], [6.66, 2.591, 18.16], [6.3, 6.09, 18.073], [1.093, 2.492, 20.3], [3.811, 2.499, 20.483], [9.01, 7.702, 16.964], [3.899, 8.558, 13.348], [0.976, 3.551, 13.869], [4.926, 7.752, 20.76], [4.928, 0.75, 20.762], [4.914, 7.699, 14.922], [1.052, 7.749, 22.259], [8.734, 4.245, 22.3], [10.085, 5.95, 16.705], [10.181, 7.748, 20.784], [5.279, 2.377, 16.776], [10.564, 0.599, 18.434], [0.258, 8.92, 16.4], [1.052, 0.749, 22.259], [8.738, 0.744, 22.301], [7.214, 6.956, 16.293], [9.066, 5.997, 20.49], [3.495, 4.249, 22.297], [2.63, 1.154, 18.592], [0.428, 8.543, 13.714], [9.134, 0.776, 16.971], [1.286, 2.171, 15.006], [4.096, 4.051, 16.589], [7.765, 7.788, 18.545], [9.323, 2.868, 12.531], [8.034, 2.352, 16.634], [5.278, 4.215, 18.638], [6.112, 8.829, 11.544], [1.267, 1.585, 12.402]]}, "run_times": ["melt and quench of 2 cells with the learned potential PET-MAD, 64 runs (154 atoms): 1,962 to 5,348 s each on 4 vCPUs (AMD EPYC, Intel Xeon).", "r²SCAN relaxation, 128 runs (154 atoms): 89 to 797 s each on 16 vCPUs (AMD EPYC, Intel Xeon).", "HSE06 single point, 4 runs (154 atoms): 390 to 873 s each on 16 vCPUs (AMD EPYC, Intel Xeon)."]}